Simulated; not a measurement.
{"formula": "BaZrN2", "space_group": "P4/nmm", "property": "thermal expansion", "method": {"name": "the quasi-harmonic approximation to first order (Grüneisen's relation), by finite displacements in r²SCAN", "program": "The DFT code for the forces and stresses, with our own scripts for the phonons and their sums", "known_error": "In our test of r²SCAN on 31 insulators without moments, mostly simple and all bonded in three dimensions, the mean coefficient near 300 K was typically 9% from the measured one, and nine in ten were within 20%, while the seven whose axes were compared, all uniaxial, were typically 1 × 10⁻⁶/K off along an axis and 4 at worst, which a crystal that expands more may exceed."}, "notes": ["The phonons are frozen waves at 2 special wavevectors, in supercells of up to 32 atoms, with the crystal pulled and pushed by up to 0.8%.", "The modes and the stiffness are kept as at 0 K, so above 300 K a real crystal's coefficient usually rises further than these do.", "The full quasi-harmonic approximation, which lets the crystal soften as it swells and here, as a simplification, takes each frequency as a straight line in the strain, tends to overshoot in insulators.", "The middle third of the modes may mix unlike ones, so its mean frequency may be that of none of them.", "The listed modes are at the volume of 0 K, and their Grüneisen parameters are for pressure from all sides. A single mode's is less sure than a group's, above all at a low frequency.", "Left out are defects, melting and other changes of phase, and any anharmonicity beyond the modes' shift with strain.", "A mean coefficient is over the directions, and at one temperature unless a range is named. The bulk moduli are Reuss's bound. Those at 0 and 300 K are the static lattice's at those temperatures' volumes, so they have only the softening that comes from swelling. The modes are grouped by frequency, and their Grüneisen parameters are weighted by heat capacity. Those, the thermal pressures and any compliances are at the volume of 0 K with zero-point motion, and the mean coefficient is the thermal pressure over three times the modulus there.", "Wavevectors q are in the reciprocal axes of the conventional cell.", "The remaining notes are on the crystal's structure and ground state.", "The gap in r²SCAN is typically 20 to 30% too narrow, by our tests."], "caution": "The crystal's structure or ground state is in some doubt; see the notes after the results.", "values": {"mean_linear_expansion_at_300_K_1e-6_per_K": 7.8, "expansion_by_axis_at_300_K_1e-6_per_K": {"a": 7.0, "b": 7.0, "c": 9.6}, "thermal_pressure_by_axis_at_300_K_MPa_per_K": {"a": 2.6, "b": 2.6, "c": 2.3}, "compliances_at_0_K_per_TPa": {"S11 + S12": 5.02, "S13": -2.66, "S33": 10.2}, "mean_linear_expansion_by_temperature_1e-6_per_K": {"100 K": 5.0, "200 K": 6.9, "300 K": 7.8, "400 K": 8.3, "500 K": 8.6, "700 K": 8.8, "1000 K": 9.0, "1300 K": 9.0}, "mean_linear_expansion_from_300_to_1000_K_1e-6_per_K": 8.7, "fully_quasi_harmonic_expansion_at_300_K_1e-6_per_K": 8.1, "mean_gruneisen_parameter_at_300_K": 1.31, "mean_frequency_by_third_of_the_modes_cm-1": {"lowest": 92, "middle": 244, "highest": 531}, "gruneisen_parameter_by_third_of_the_modes": {"lowest": 1.9, "middle": 0.9, "highest": 1.0}, "part_of_mean_expansion_by_third_of_the_modes_1e-6_per_K": {"lowest": 4.5, "middle": 1.9, "highest": 1.5}, "thermal_pressure_at_300_K_MPa_per_K": 2.4, "zero_point_swelling_percent_of_volume": 0.47, "volume_at_300_K_Å3_per_atom": 18.44, "density_at_300_K_g_per_cm3": 5.78, "static_bulk_modulus_GPa": 106, "bulk_modulus_at_0_K_GPa": 104, "bulk_modulus_at_300_K_GPa": 102, "heat_capacity_at_constant_pressure_at_300_K_J_per_K_mol_atoms": 20.8, "specific_heat_at_300_K_J_per_g_K": 0.324, "calculated_wavevectors": [{"at": "q = (1/4, 0, 1/4)", "percent_of_zone": 50.0, "modes_as_cm-1_and_gruneisen_parameter": [[52, 1.6], [53, 3.1], [74, 2.6], [75, 2.2], [87, 1.5], [105, 1.8], [118, 1.4], [118, 2.4], [140, 1.0], [180, 1.39], [228, 1.23], [239, 1.05], [239, 0.16], [268, 0.28], [296, 0.66], [304, 0.61], [323, 0.69], [436, 1.85], [442, 0.5], [524, 1.28], [554, 1.2], [599, 1.06], [670, 0.95], [714, 0.9]]}, {"at": "q = (1/2, 1/4, 1/4)", "percent_of_zone": 50.0, "modes_as_cm-1_and_gruneisen_parameter": [[73, 1.9], [73, 1.9], [81, 2.4], [81, 2.4], [108, 1.9], [108, 1.9], [136, 0.5], [136, 0.5], [187, 1.58], [187, 1.58], [233, 1.01], [233, 1.01], [263, 0.7], [263, 0.7], [320, 0.47], [320, 0.47], [357, 0.34], [357, 0.34], [474, 1.58], [474, 1.58], [572, 1.22], [572, 1.22], [712, 0.88], [712, 0.88]]}]}, "structure": {"origin_choice": 2, "cell": {"a": 4.17, "c": 8.404}, "sites": [["Ba", "2c", 0.25, 0.25, 0.3481], ["Zr", "2c", 0.25, 0.25, 0.9124], ["N", "2a", 0.75, 0.25, 0], ["N", "2c", 0.25, 0.25, 0.6755]], "relaxed_in": "r²SCAN", "starting_structure": "a calculated one from the Materials Project"}, "ground_state": {"method": "r²SCAN", "program": "dft", "energy_above_hull_meV_per_atom": 0, "magnetic_order": "none"}, "notes_on_the_results": {"notes": ["As a check, a set that samples the zone more coarsely (2 special wavevectors, in supercells of up to 16 atoms) gives a mean coefficient of 7.8 × 10⁻⁶/K and a mean Grüneisen parameter of 1.32, both at 300 K. Along an axis the two sets' coefficients differ by up to 1.3 × 10⁻⁶/K. Both sets were chosen by the learned potentials PET-OMAD and PET-MAD, which give 15.1 and 7.8 × 10⁻⁶/K for the mean coefficient at 300 K, on structures that the potentials relaxed and DFT didn't.", "In the coarser set of wavevectors, the Grüneisen parameters of the groups of modes differ by up to 0.05, and their mean frequencies by up to 7%.", "No mode at these wavevectors has a negative Grüneisen parameter.", "In DFT the crystal has no imaginary mode at the wavevectors that were calculated for these numbers, near the volume that zero-point motion gives it. It is stable throughout the zone in the learned potentials PET-OMAD, PET-MAD and PET-OMat, on structures that the potentials relaxed and DFT didn't.", "A separate calculation of its harmonic spectrum, by frozen waves, found no imaginary mode at its own wavevectors.", "The remaining notes are on the crystal's structure and ground state.", "Learned potentials relaxed some other structures of this formula and put them higher, and DFT didn't calculate them, so one may still be lower."]}, "run_times": {"this_property": ["The learned potential PET-OMAD, relaxation, and quasi-harmonic phonons in supercells (8-atom unit cell): 2.8 min on 4 vCPUs (AMD EPYC).", "The learned potential PET-MAD, relaxation, and quasi-harmonic phonons in supercells (8-atom unit cell): 3.1 min on 4 vCPUs (AMD EPYC).", "The learned potential PET-OMat, relaxation, and quasi-harmonic phonons in supercells (8-atom unit cell): 2.8 min on 4 vCPUs (AMD EPYC).", "r²SCAN single point (8 atoms, 144 k-points): 7 s on 4 vCPUs (AMD EPYC).", "r²SCAN single point, 15 runs (8 atoms, 144 k-points): 5 to 9 s each on 4 vCPUs (AMD EPYC), summing to 1.7 min.", "r²SCAN single point, 88 runs: from 7 s (16 atoms, 72 k-points) to 33 s (32 atoms, 48 k-points) on 16 vCPUs, summing to 28 min.", "Together these used 8.2 vCPU-hours."]}}